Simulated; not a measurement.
{"formula": "CaEuCu2Sb2", "space_group": "P-3m1", "property": "Bader charges", "method": {"name": "r²SCAN, with Bader's analysis of the density", "program": "our DFT code", "known_error": "In our tests on over 100 crystals, our DFT code's and VASP's mean charges of an element differed by 0.01 e in the median, and by about 0.3 e at most, in perchlorates, where our DFT code's match a calculation with all the electrons."}, "notes": ["A Bader charge is not an oxidation state: in a salt it's usually smaller, and in an alloy it also counts how the atoms share the space.", "Our own script averages the atoms' charges, and gives any maximum of the density on a bond between two like atoms of a non-metal or metalloid to those atoms.", "Electrons between the atoms, as in an electride, count as an atom's unless the density has a maximum there.", "The values leave out spin–orbit coupling.", "The remaining notes are on the crystal's structure and ground state.", "r²SCAN puts Eu's filled 4f levels too high, which narrows the gap of a compound of divalent Eu or closes it, and its volume can be 5% too small.", "r²SCAN can choose the wrong magnetic order in a metal."], "caution": "The crystal's structure or ground state is in some doubt; see the notes after the results.", "structure": {"cell": {"a": 4.449, "c": 8.402}, "sites": [["Ca", "1a", 0, 0, 0], ["Eu", "1b", 0, 0, 0.5], ["Cu", "2d", "1/3", "2/3", 0.2446], ["Sb", "2d", "1/3", "2/3", 0.7551]], "relaxed_in": "r²SCAN", "starting_structure": "a calculated one from the Open Quantum Materials Database"}, "values": {"mean_charges_e": {"Ca": 1.43, "Eu": 1.35, "Cu": -0.27, "Sb": -1.12}, "mean_basin_volumes_Å3": {"Ca": 14.5, "Eu": 21.0, "Cu": 19.1, "Sb": 35.2}}, "ground_state": {"method": "r²SCAN", "program": "our DFT code", "energy_above_hull_meV_per_atom": 0, "magnetic_order": "ferromagnetic", "kind_of_order_is_decided_in_this_method": false}, "notes_on_the_results": {"notes": ["The remaining notes are on the crystal's structure and ground state.", "The magnetic order is undecided, since the lowest states are too close to rank with confidence.", "Spin–orbit coupling takes the ground state's density of states at the Fermi level from 0.14 to 0.31 per eV per atom."]}, "run_times": {"this_property": ["Our DFT code, r²SCAN single point with Bader charges (6 atoms, 726 k-points, spin-polarised): 97 s on 4 vCPUs (Intel Xeon)."]}}